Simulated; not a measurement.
{"formula": "Ti2MoGa", "space_group": "P4/mmm", "property": "plasma frequency and Fermi velocity", "method": {"name": "r²SCAN", "program": "The DFT code and BoltzTraP2 26.3.1", "known_error": "In our tests on 28 metals, its plasma frequencies missed the measured ones by 13% in the median and were mostly too high, most of all in the magnets Fe and FeSn, at 1.7 and 2.6 times the measured."}, "notes": ["BoltzTraP2 interpolated the bands from 288 irreducible k-points. The sums over the Fermi surface are at 300 K, without spin–orbit coupling. The plasma frequency is Drude's, unscreened. All electrons are taken to have one mean free path λ, which isn't calculated. Correlations that make electrons heavier are left out."], "structure": {"cell": {"a": 3.248, "c": 5.969}, "sites": [["Ti", "2g", 0, 0, 0.24], ["Mo", "1c", 0.5, 0.5, 0], ["Ga", "1d", 0.5, 0.5, 0.5]], "relaxed_in": "r²SCAN", "starting_structure": "a calculated one from the Open Quantum Materials Database"}, "values": {"plasma_frequency_eV": 4.18, "rms_fermi_velocity_1e5_m_per_s": 4.26, "resistivity_times_mean_free_path_1e-16_ohm_m2": 12.5, "lowest_plasma_frequency_eV": 3.42, "highest_plasma_frequency_eV": 4.52, "resistivity_times_mean_free_path_along_best_axis_1e-16_ohm_m2": 10.9, "resistivity_times_mean_free_path_along_worst_axis_1e-16_ohm_m2": 17.7}, "ground_state": {"method": "r²SCAN", "program": "dft", "energy_above_hull_meV_per_atom": 11, "magnetic_order": "none"}, "notes_on_the_results": {"notes": ["The plasma frequency is 4.52 eV in the ab plane and 3.42 along c, with a root mean square of 4.18. On their own k-mesh, these sums have 0.58 states per eV and atom at the Fermi level.", "The resistivity times λ is 10.9 × 10⁻¹⁶ Ω m² in the ab plane and 17.7 along c, with a harmonic mean of 12.5.", "The remaining notes are on the crystal's structure and ground state.", "The crystal lies 11 meV per atom above another structure of this formula, one from our own calculations in space group Cmcm."]}, "run_times": {"this_property": ["r²SCAN single point with band energies, 3 runs (4 atoms, 720 k-points): from 8 s (bands at 126 k-points) to 14 s (bands at 320 k-points) on 4 vCPUs (AMD EPYC), summing to 34 s.", "BoltzTraP2, band interpolation and Boltzmann transport, 2 runs (4 atoms, 6 bands): 8 s (126 irreducible k-points) and 10 s (288 irreducible k-points) on 4 vCPUs (Intel Xeon).", "Together these used 3.5 vCPU-minutes."]}}